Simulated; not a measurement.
{"formula": "EuZnGe", "space_group": "P6_3/mmc", "property": "surface energy and work function", "of": {"face": "(1 0 -1 2)", "termination": "ZnGe, with 2 Eu at 0.47 Å beneath it as cut"}, "method": {"name": "r²SCAN on a slab", "program": "dft", "known_error": "In our r²SCAN tests on four faces of Fe and Ni, work functions were 0.25 to 1.0 eV too low, and Fe's mean surface energy matched measurement; other magnets' are untested."}, "notes": ["The slab was started in the crystal's magnetic order, and no other was tried at the face.", "The surface stress is rough: in our test on one face of a metal, it went from 0.8 to 1.9 N/m with the mesh and the thickness.", "The moments are sizes, for each element's outermost atoms, however deep those lie. Each is within a sphere whose radius is about 0.4 of its atom's shortest bond, so a change in that bond at the face changes the value by that alone.", "The cut breaks 12.4 Eu–Ge (3.27 Å), 12.4 Eu–Zn (3.27 Å) and 4.1 Zn–Ge (2.47 Å) bonds per nm², for the two new faces together.", "The slab is bare and stoichiometric. A learned potential (PET-OMat) chose its cut and starting positions, from which r²SCAN relaxed it. A reconstruction may have been missed, and no other thickness was tried.", "The remaining notes are on the crystal's structure and ground state.", "r²SCAN puts Eu's filled 4f levels too high, which narrows the gap of a compound of divalent Eu or closes it, and its volume can be 5% too small.", "r²SCAN can choose the wrong magnetic order in a metal."], "values": {"surface_energy_J_per_m2": 0.94, "work_function_eV": 3.57, "tensile_surface_stress_averaged_over_directions_N_per_m": 0.5, "outer_atoms_move_out_from_slab_middle_A": {"Zn": -0.18, "Ge": -0.24}, "moment_within_spheres_of_topmost_atoms_μB": {"Eu": 6.83}, "their_moment_within_spheres_in_the_crystal_μB": {"Eu": 6.82}}, "structure": {"cell": {"a": 4.279, "c": 8.6}, "sites": [["Eu", "2a", 0, 0, 0], ["Zn", "2c", "1/3", "2/3", 0.25], ["Ge", "2d", "1/3", "2/3", 0.75]], "relaxed_in": "r²SCAN", "starting_structure": "a calculated one from the Materials Project", "slab": {"atoms": 24, "thickness_A": 11.2, "surface_cell": {"a": 4.28, "b": 11.35, "gamma": 90.0}}}, "ground_state": {"method": "r²SCAN", "program": "dft", "energy_above_hull_meV_per_atom": 0, "magnetic_order": "ferromagnetic"}, "run_times": {"this_property": ["The learned potential PET-OMat, first guess at the structure, which DFT may not use (6 atoms): 13 s on 4 vCPUs (AMD EPYC).", "The learned potential PET-OMat, screening and relaxations of candidate slabs, 3 runs (at most 96 atoms): from 20 s (1 face) to 3.3 min (13 faces) on 16 vCPUs (AMD EPYC), summing to 4.3 min.", "r²SCAN relaxation in a fixed cell, 5 runs (spin-polarised, cell with vacuum): from 15 s (12 atoms, 81 k-points, 5 steps) to 3.1 min (24 atoms, 36 k-points, 5 steps) on 16 vCPUs, summing to 6.1 min.", "r²SCAN single point (24 atoms, 65 k-points, spin-polarised, cell with vacuum): 5 s on one H100 GPU.", "r²SCAN single point, 2 runs (6 atoms, spin-polarised): 30 s (1,352 k-points) and 7.7 min (1,560 k-points) on 4 vCPUs (Intel Xeon).", "r²SCAN single point, 6 runs (spin-polarised): from 38 s (12 atoms, 169 k-points, cell with vacuum) to 3.5 min (24 atoms, 104 k-points, cell with vacuum) on 16 vCPUs, summing to 8.3 min.", "Together these used 5.6 vCPU-hours and 5 s of an H100.", "These runs were for 5 cuts of its faces together."]}}